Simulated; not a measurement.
{"formula": "AgZn2InS4", "space_group": "I-42m", "property": "self-trapping of a carrier as a small polaron", "of": {"carrier": "hole"}, "method": {"name": "r²SCAN supercell at one k-point, searched from several distortions in PBEsol, with the carrier's self-interaction avoided by taking its energy from an orbital of the distorted, neutral cell and its forces from a run with a twentieth of it", "program": "VASP 6.6.1, with our DFT code for the permittivities", "known_error": "In 34 cases in oxides and halides, of which only three were free holes, it agreed with measurement on whether a carrier traps itself."}, "notes": ["A starting distortion around a single atom was calculated for S and Ag, and for no other element.", "The remaining notes are on the crystal's structure and ground state.", "r²SCAN puts Cu's and Ag's filled d levels too high, so such a compound's gap is typically 0.6 to 1.1 eV too narrow, and can close."], "values": {"trapping_energy_eV": 0.0}, "structure": {"cell": {"a": 5.588, "c": 11.236}, "sites": [["Ag", "2a", 0, 0, 0], ["Zn", "4d", 0, 0.5, 0.25], ["In", "2b", 0, 0, 0.5], ["S", "8i", 0.2455, 0.2455, 0.3637]], "relaxed_in": "r²SCAN", "starting_structure": "a calculated one, made by putting other elements into a structure from the Materials Project or the Crystallography Open Database and relaxing it with the learned potential PET-OMat"}, "ground_state": {"method": "r²SCAN", "program": "our DFT code", "energy_above_hull_meV_per_atom": 18, "magnetic_order": "none"}, "notes_on_the_results": {"notes": ["The supercell has 48 atoms, and its images lie 10.5 Å apart. In that cell, at one mean-value k-point, away from Γ, VASP relaxed five starting distortions with PBEsol, in which none bound the hole, and then the likeliest of them with r²SCAN. In r²SCAN, at that k-point, the undistorted cell's highest filled orbital is 55% on S and 39% on Ag, counting only what lies within spheres about the atoms.", "No self-trapped hole was found. From the likeliest starting structure it spread too far to count as localised in both functionals, even when the forces that it exerts on the atoms were artificially increased. So the trapping energy is given as 0. A large polaron, wider than the cell, isn't ruled out."]}, "run_times": {"this_property": ["Our DFT code, r²SCAN single point (8 atoms, 75 k-points): 9 s on 4 vCPUs (AMD EPYC).", "Our DFT code, r²SCAN DFPT Γ-point phonons, permittivity and Born charges with their ground state (8 atoms, 5×5×5 k-mesh, 7×7×7 k-mesh for the density and further k-points of its own for the field's response): 28 s on 16 vCPUs (AMD EPYC).", "pydefect, finite-size charge corrections, 2 runs: 2 to 3 s each on 4 vCPUs (AMD EPYC)."]}}